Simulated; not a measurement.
{"formula": "Cd2TeSe", "space_group": "P-4m2", "property": "point defect", "of": {"defect": "F on Te's site"}, "method": {"name": "r²SCAN+rVV10 supercell at one k-point, searched from several starting structures in PBEsol, corrected for its size, and set against HSE06's band edges", "program": "VASP 6.6.1, with our DFT code for the band edges and the permittivity, and pydefect 0.10.1 for the correction", "known_error": "Twenty donors' levels were 0.15 eV from measured ones on average, but the seven deeper than 0.1 eV were 0.4 off and the worst 1.4; formation energies were 0.5 eV off for Schottky and Frenkel pairs, nearly all in halides, and a like calculation of neutral oxygen vacancies was 0.8 eV off."}, "notes": ["Charges from +1 to −1 were calculated, in a supercell of 48 atoms whose images lie 11.8 Å apart. There, at one mean-value k-point, away from Γ, VASP relaxed eleven defect structures with PBEsol, and then, with r²SCAN+rVV10, the best at each charge that the defect held. A relaxation stops, often at its first step in the second functional, once it is predicted to gain under 4 meV more in the first or 8 meV in the second, and that gain is counted. One that runs out of steps may have up to 50 meV left. The size correction (after Kumagai and Oba) uses a static permittivity of 10.3 to 10.4 by axis.", "F₂ is taken as no richer than at 1000 K and 1 bar, and all else is at 0 K.", "Only the nearest neighbours are listed, so longer bonds may be left out.", "The remaining notes are on the crystal's structure and ground state.", "Without spin–orbit coupling, a narrow gap in r²SCAN+rVV10 of a compound of Sb, Te, Hg or Tl can be too wide as well as too narrow.", "With spin–orbit coupling a gap in r²SCAN+rVV10 is usually too narrow, so it needn't be nearer the real one than the gap without."], "structure": {"cell": {"a": 4.47, "c": 6.284}, "sites": [["Cd", "2g", 0, 0.5, 0.2679], ["Te", "1a", 0, 0, 0], ["Se", "1c", 0.5, 0.5, 0.5]], "relaxed_in": "r²SCAN+rVV10", "starting_structure": "a calculated one from the Materials Project"}, "values": {"host_band_gap_eV": 1.35, "stable_charges": [1, -1], "transition_levels": [{"charges": "+1/-1", "above_valence_band_eV": 1.11, "below_conduction_band_eV": 0.24}], "formation_energy_with_fermi_level_at_valence_band_top_eV": {"+1": 0.22, "-1": 2.45}, "formation_energy_with_fermi_level_in_mid_gap_eV": 0.9, "growth_for_these_energies": {"favours_the_defect": "most", "chemical_potentials_from_elements_at_0_K_eV": {"F": -3.79, "Te": -1.03}, "in_equilibrium_with": ["the phases into which the crystal would decompose, in its place", "elemental Cd", "solid CdTe from the Materials Project", "solid CdF₂ from the Materials Project"]}}, "ground_state": {"method": "r²SCAN+rVV10", "program": "our DFT code", "energy_above_hull_meV_per_atom": 15, "magnetic_order": "none"}, "notes_on_the_results": {"notes": ["Aligned by the mean electrostatic potential, HSE06's valence-band top lies 0.23 eV below r²SCAN+rVV10's, and its conduction-band bottom 0.22 eV above r²SCAN+rVV10's, whose gap is 0.91 eV with the supercell's settings. These values leave out spin–orbit coupling, which narrows the ground state's gap by 0.22 eV. Unless it is said below, a deep level stays put while those edges move, so its depth changes by that edge's shift.", "The level (+1/−1) takes more than one electron at once (negative U), and there the charge 0 lies 0.23 eV higher by a hydrogen-like estimate.", "At a charge of +1, it has 2 Cd at 2.19 Å, where Te had 4 Cd at 2.80 Å (of which 2 Cd are now 3.81 to 3.98 Å away), and lies 0.9 Å off the site. At a charge of −1, it has 2 Cd at 2.21 Å, where Te had 4 Cd at 2.80 Å (of which 2 Cd are now 3.20 Å away), and lies 1.3 Å off the site, and 2 Cd atoms have moved 0.8 to 0.9 Å towards the defect's site.", "These energies put the crystal 15 meV per atom above its competing phases of other formulas, which is within the functional's error, so it is taken as level with them, which narrows the chemical potentials' range or fixes them."]}, "run_times": {"this_property": ["Our DFT code, r²SCAN single point, 2 runs (4 atoms): 7 s (72 k-points) and 9 s (294 k-points) on 4 vCPUs (AMD EPYC).", "Our DFT code, r²SCAN single point with band energies, 3 runs (4 atoms, 245 k-points): from 7 s (bands at 3 k-points) to 16 s (bands at 100 k-points) on 4 vCPUs (AMD EPYC), summing to 33 s.", "Our DFT code, HSE06 single point (4 atoms, 108 k-points): 19 s on 16 vCPUs (AMD EPYC).", "Our DFT code, r²SCAN DFPT Γ-point phonons, permittivity and Born charges with their ground state (4 atoms, 245 k-points, 1,296-point k-mesh for the density and further k-points of its own for the field's response): 25 s on 16 vCPUs (AMD EPYC).", "pydefect, finite-size charge corrections, 9 runs: 2 to 3 s each on 4 vCPUs, summing to 19 s.", "Its runs, timed or not, include those on the perfect crystal, and any on an element, but not those behind its hull of competing phases."]}}